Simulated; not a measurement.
{"formula": "CrO(OH)", "space_group": "Pmn2_1", "property": "lattice thermal conductivity", "of": {"temperature_K": 300}, "method": {"name": "the phonons' Boltzmann equation with three-phonon, four-phonon and isotope scattering but none by spins, and wave-like tunnelling between branches, on forces from r²SCAN+U", "program": "The DFT code, phono3py 4.13 and FourPhonon 1.3, with our own scripts for the force constants", "known_error": "In our test of r²SCAN near 300 K on 44 crystals that are bonded in three dimensions, it lay typically 13% above single crystals' measured values and 50% above polycrystals', and one in ten was off by a factor of 2. None of those was a metal or a magnet, or held hydrogen."}, "notes": ["The conductivity is a mean over directions, for the perfect lattice as it is at 0 K, whether or not that survives to this temperature.", "The force constants were fitted to the forces in 86 randomly displaced supercells, with Born charges found by perturbation theory with PBEsol+U, on the crystal as relaxed in that, with a U of 2.8 eV on Cr.", "The strongest bonds set the cubic forces' share, which says little of a loosely held atom.", "The carriers' medians are weighted by the heat that each mode carries, and that of the free path needn't be the product of the other two. These medians follow whichever modes still carry the heat, so more scattering can raise them.", "Branches are counted from the lowest at each wavevector.", "The phonons' mesh has 1,215 wavevectors, and a listed mode's share of the heat is that of all its equivalent wavevectors together. The modes nearest Γ also stand for the longer waves that the mesh misses, so their shares, and those of the lowest frequencies, depend on the mesh.", "The grains' walls are taken to scatter every phonon. The values by axis within one grain include tunnelling.", "The crystal is taken as perfectly ordered, and any mixing of its elements on one kind of site, as in a solid solution, would usually lower the conductivity, and greatly if their masses differ widely.", "Hydrogen's zero-point motion is large, and its effect on the force constants is left out. In our test, r²SCAN gave LiH 1.5 times its measured conductivity, and NaH 3 times a pressed pellet's.", "An element's sites are numbered in the order in which the structure lists them.", "The heat capacity and the diffusivity too are the vibrations' alone.", "Wavevectors q are in the reciprocal axes of the conventional cell.", "The remaining notes are on the crystal's structure and ground state.", "In our tests on oxides, the gap in r²SCAN with a U missed measured ones by 0.5 eV on average, and was about as often too wide as too narrow.", "r²SCAN+U can choose the wrong magnetic order, or give one to a crystal that really has none."], "values": {"conductivity_W_per_m_K": 51, "conductivity_by_axis_W_per_m_K": {"a": 64, "b": 40, "c": 49}, "isotopically_pure_conductivity_W_per_m_K": 52, "conductivity_in_100_nm_grains_W_per_m_K": 25, "conductivity_by_axis_within_one_100_nm_grain_W_per_m_K": {"a": 32, "b": 20, "c": 24}, "frequency_below_which_heat_is_carried_in_100_nm_grains_cm-1": {"50%": 175, "90%": 277}, "percent_of_heat_by_the_lowest_three_branches_in_100_nm_grains": 79, "lattice_thermal_diffusivity_mm2_per_s": 17, "isochoric_heat_capacity_MJ_per_m3_K": 2.93, "heat_carriers": {"median_free_path_nm": 86, "median_speed_km_per_s": 4.6, "median_lifetime_ps": 17, "percent_of_heat_capacity_that_carries_half_the_heat": 2.0}, "frequency_below_which_heat_is_carried_cm-1": {"50%": 137, "90%": 238}, "percent_of_heat_by_frequency_cm-1": {"0 to 50": 7, "50 to 100": 30, "100 to 150": 22, "150 to 200": 20, "200 to 250": 14, "250 to 300": 4, "over 300": 4}, "percent_of_heat_by_branch": {"1": 36, "2": 25, "3": 27, "4": 5, "5": 3, "6": 1, "7 to 24": 3}, "modes_that_carry_the_most_heat": [{"branch": 3, "at": "q = (1/15, 0, 0)", "equivalent_wavevectors": 2, "frequency_cm-1": 63, "speed_km_per_s": 8.2, "lifetime_ps": 190, "percent_of_heat": 4.8}, {"branch": 1, "at": "q = (0, 0, 1/9)", "equivalent_wavevectors": 2, "frequency_cm-1": 35, "speed_km_per_s": 4.6, "lifetime_ps": 270, "percent_of_heat": 2.1}, {"branch": 1, "at": "q = (1/15, 1/9, 1/9)", "equivalent_wavevectors": 8, "frequency_cm-1": 63, "speed_km_per_s": 4.6, "lifetime_ps": 75, "percent_of_heat": 1.9}, {"branch": 1, "at": "q = (1/15, 0, 1/9)", "equivalent_wavevectors": 4, "frequency_cm-1": 55, "speed_km_per_s": 5.1, "lifetime_ps": 110, "percent_of_heat": 1.8}, {"branch": 3, "at": "q = (0, 0, 1/9)", "equivalent_wavevectors": 2, "frequency_cm-1": 69, "speed_km_per_s": 8.9, "lifetime_ps": 61, "percent_of_heat": 1.8}, {"branch": 1, "at": "q = (1/15, 0, 0)", "equivalent_wavevectors": 2, "frequency_cm-1": 36, "speed_km_per_s": 4.8, "lifetime_ps": 200, "percent_of_heat": 1.7}, {"branch": 1, "at": "q = (0, 1/9, 1/9)", "equivalent_wavevectors": 4, "frequency_cm-1": 54, "speed_km_per_s": 4.7, "lifetime_ps": 110, "percent_of_heat": 1.6}, {"branch": 3, "at": "q = (1/15, 0, 1/9)", "equivalent_wavevectors": 4, "frequency_cm-1": 90, "speed_km_per_s": 8.2, "lifetime_ps": 36, "percent_of_heat": 1.6}], "heat_capacity_weighted_anharmonic_linewidth_percent_of_frequency": 0.45, "cubic_forces_at_classical_thermal_displacements_percent_of_harmonic": 15, "four_phonon_percent_of_heat_carrying_phonons_scattering": 4, "tunnelling_percent_of_conductivity": 0}, "structure": {"cell": {"a": 2.957, "b": 4.338, "c": 4.88}, "sites": [["Cr", "2a", 0, 0.2344, 0], ["O", "2a", 0, 0.4886, 0.3544], ["O", "2a", 0, 1.0114, 0.65], ["H", "2a", 0, 0.2982, 0.4809]], "relaxed_in": "r²SCAN+U (U = 1 eV on Cr)", "starting_structure": "a measured one from the Crystallography Open Database"}, "ground_state": {"method": "r²SCAN+U", "program": "dft", "energy_above_hull_meV_per_atom": 0, "magnetic_order": "antiferromagnetic"}, "notes_on_the_results": {"notes": ["The forces are those of the antiferromagnetic state that was calculated, at 0 K. Its spins then have less symmetry than the crystal, so the fit averages the force constants over their domains, and misses the harmonic forces by 0.9%. Heat that the spins carry is left out, and so is their scattering of phonons. That scattering would lower the lattice's part, above all where the spins are disordered. In our test at 300 K, MnF₂, MnO and MnTe, and NiO and Fe₂O₃ with a U, came out at 0.7 to 1.4 times their measured conductivities, but Cr₂O₃ at 3.4 times.", "The conductivity would be 4% higher without four-phonon scattering, and 1% lower in the relaxation-time approximation.", "Our own correction for the longest sound waves, which phono3py's mesh samples poorly, gives 12% of the conductivity.", "By the fitted force constants, the lowest optical mode at Γ is 223 cm⁻¹, moving the atoms mostly along a, with 80% of its kinetic energy on Cr and 19% on O; and the lowest mode of the waves that double the cell, at q = (0, 0, 1/2), is 151 cm⁻¹, moving the atoms mostly along a, with 66% of its kinetic energy on Cr and 32% on O (16% on O1 and 16% on O2). A mode can be low because its atoms are heavy, so these shares needn't show which atom is held most loosely.", "A separate calculation of its harmonic spectrum, by frozen waves, found no imaginary mode at its own wavevectors."]}, "run_times": {"this_property": ["Drawing of randomly displaced supercells: 3 s on 4 vCPUs (AMD EPYC).", "r²SCAN+U single point, 88 runs (spin-polarised): from 9 s (64 atoms, 4 k-points) to 28 s (80 atoms, 12 k-points) on 16 vCPUs (AMD EPYC), summing to 23 min.", "r²SCAN+U single point, 2 runs (48 atoms, 6 k-points, spin-polarised): 20 to 22 s each on 4 vCPUs (AMD EPYC).", "PBEsol+U single point (16 atoms, 72 k-points, spin-polarised): 11 s on 4 vCPUs (AMD EPYC).", "PBEsol+U single point (16 atoms, 336 k-points, spin-polarised): 11 s on 16 vCPUs (AMD EPYC).", "PBEsol+U relaxation (16 atoms, 72 k-points, spin-polarised, 7 steps): 11 s on 16 vCPUs (AMD EPYC).", "PBEsol+U single point with band energies, 4 runs (16 atoms, 336 k-points, spin-polarised): from 10 s (bands at 17 k-points) to 19 s (bands at 161 k-points) on 16 vCPUs (AMD EPYC), summing to 54 s.", "PBEsol+U DFPT permittivity and Born charges with their ground state (16 atoms, 120 k-points, further k-points of its own for the field's response, spin-polarised): 20 s on 16 vCPUs (AMD EPYC).", "phono3py and FourPhonon, phonon Boltzmann transport with three-phonon scattering and randomly sampled four-phonon processes, after a fit of force constants to given forces (8 atoms, 1,215 three-phonon q-points): 4.3 min on 16 vCPUs (AMD EPYC).", "Together these used 7.9 vCPU-hours."]}}